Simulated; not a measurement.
{"material": "amorphous Y₂O₃ on monolayer WS₂", "family": "amorphous insulators on monolayer channels", "design": {"channel": "WS2", "host": "Y", "guest": null, "share": 0.5, "nitrogen": 0}, "what": "one periodic stack of amorphous Y₂O₃ and monolayer WS₂, with two interfaces", "formula": "W12Y44H8O70S24", "method": "A stack is periodic, with one perfect trigonal prismatic sheet of 12 formula units between the two faces of a film of the insulator. The film was melted and quenched alone by the learned potential PET-MAD, with every mass set to 25 u, and four hydrogens on each face, which extra anions balance (two H₂O in an oxide). Restraints kept it within 21 Å, the anions apart, and each hydrogen on an anion near its face. That potential, with D3's dispersion, laid the sheet on the film and set the stack's height. Then r²SCAN+rVV10 relaxed its atoms for up to about eight steps at Γ, and r²SCAN at one other k-point lined up the sheet and the film's middle by the potentials at their atoms. The insulator's edges are medians over 6 cells of the glass alone, which PET-MAD quenched and r²SCAN relaxed. They are from PBE0 with 1/ε∞ of exact exchange, in one snapshot of PET-MAD's zero-point and 300 K vibrations. The sheet is cut from the 2H crystal, as r²SCAN+rVV10 relaxes that. Its edges are the free sheet's in HSE06, each moved as spin–orbit coupling moves r²SCAN's. The code is our DFT code, but for the crystal, the spin–orbit shifts and the glass's ε∞, which are VASP's.", "check_against_measurements": {"summary": "This method failed its check, against 20 barriers for holes by photoemission on MoS₂ and WS₂ of one or more layers. A change of insulator was 1.31 eV off (root mean square), where 0.5 was allowed and predicting no change gives 1.28. The values were 1.0 eV off, and the worst, one each of TiO₂ and ZnO, 2.5 eV. Three changes of channel on silica were 0.95 eV off, against 0.57. Six conduction edges by internal photoemission were from 0.4 eV too low to 1.4 eV too high. These figures are from before hydrogen was tethered to the anions in the melt. The channel's gap, which the barrier for electrons subtracts, is unchecked, as are the density, the permittivity and the bonds.", "properties": {}}, "caveats": ["The barriers rest on the dipoles of the film's faces, which the potential and the assumed amount of hydrogen set, and the standard errors leave that out. The potential feels no long-range field, and nothing keeps a film unpolarised. So a stack's barriers are for the film's middle, between faces whose own can differ by 2 eV. An insulator that is grown on a sheet may meet it quite differently, and its screening of the sheet's gap isn't included.", "A stack has a gap if r²SCAN gives it over 0.3 eV at its one k-point. The others are averaged in, and the mean is unsound if they are the majority.", "By our own rule, a cell is partly crystallised if its cations' strongest Bragg peak is over half a perfect crystal's. Glassy ones have 0.15 to 0.4 of it, and some lie between.", "The hybrid's gaps of these glasses can miss those of real films by about 2 eV either way. Silica's is 9.9 eV against a measured 8.9 (Afanas'ev and Stesmans, 2000).", "The quick quench leaves defects in some films, such as molecules of water, or silicon with under four anions."], "caution": "Some of these results are doubtful; see the notes after them.", "against_photoemission": "In this design's mean, the barrier for holes is 1.70 eV below one group's measured value.", "this_stack": {"electron_barrier_ev": 2.857, "hole_barrier_ev": null, "r2scan_gap_at_one_k_point_ev": 1.492}, "mean_of_all_stacks": {"electron_barrier_ev": 3.091, "hole_barrier_ev": null, "percent_with_a_gap": 100.0}, "partly_crystallised": false, "strongest_bragg_peak_of_the_cations": 0.445, "closest_pair_across_without_hydrogen": {"atoms": "S–O", "angstrom": 2.86}, "hydrogens_on_no_anion": 0, "quench_ps": 14.1, "structure_from_learned_potential": {"lattice_angstrom": [[10.97, 0.0, 0.0], [-5.485, 9.5, 0.0], [0.0, 0.0, 24.822]], "sites_fractional": [["W", 0.1794, 0.6718, 0.0536], ["S", 0.8458, 0.3382, 0.9914], ["S", 0.8447, 0.3378, 0.1177], ["W", 0.3457, 0.0054, 0.0548], ["S", 0.0124, 0.6717, 0.9913], ["S", 0.013, 0.6724, 0.1164], ["W", 0.1786, 0.1706, 0.0565], ["S", 0.8453, 0.8384, 0.9916], ["S", 0.8488, 0.8404, 0.1171], ["W", 0.3464, 0.5066, 0.0562], ["S", 0.0151, 0.1724, 0.992], ["S", 0.0118, 0.1723, 0.1184], ["W", 0.5132, 0.8379, 0.0546], ["S", 0.1801, 0.5041, 0.992], ["S", 0.1773, 0.5055, 0.1176], ["W", 0.515, 0.3387, 0.057], ["S", 0.1809, 0.0078, 0.9919], ["S", 0.1796, 0.004, 0.1185], ["W", 0.6796, 0.6718, 0.0553], ["S", 0.3481, 0.3386, 0.9965], ["S", 0.3463, 0.3395, 0.1197], ["W", 0.8471, 0.0062, 0.055], ["S", 0.512, 0.6702, 0.992], ["S", 0.5134, 0.6731, 0.1183], ["W", 0.6793, 0.1719, 0.0549], ["S", 0.347, 0.8395, 0.9913], ["S", 0.3459, 0.8375, 0.1166], ["W", 0.8453, 0.5041, 0.0547], ["S", 0.5125, 0.173, 0.9923], ["S", 0.5123, 0.1696, 0.1184], ["W", 0.0145, 0.8403, 0.0542], ["S", 0.6778, 0.5044, 0.9926], ["S", 0.682, 0.5073, 0.1188], ["W", 0.0113, 0.3377, 0.0549], ["S", 0.6806, 0.0055, 0.9923], ["S", 0.6789, 0.0047, 0.1179], ["O", 0.1668, 0.5014, 0.6854], ["O", 0.7399, 0.4748, 0.6979], ["Y", 0.5052, 0.2738, 0.3045], ["O", 0.3311, 0.0846, 0.3416], ["Y", 0.2695, 0.6002, 0.3519], ["Y", 0.7658, 0.9147, 0.8579], ["O", 0.8509, 0.211, 0.3688], ["Y", 0.4423, 0.9011, 0.7946], ["O", 0.8727, 0.6719, 0.3685], ["O", 0.2261, 0.9731, 0.5411], ["Y", 0.5652, 0.3955, 0.633], ["O", 0.2934, 0.3206, 0.8827], ["Y", 0.3543, 0.937, 0.4178], ["Y", 0.9812, 0.3304, 0.3041], ["O", 0.6542, 0.6936, 0.8295], ["Y", 0.5058, 0.9562, 0.2914], ["O", 0.387, 0.6773, 0.8001], ["O", 0.2299, 0.661, 0.4352], ["Y", 0.1213, 0.6225, 0.2205], ["O", 0.9252, 0.4324, 0.2413], ["Y", 0.9825, 0.9398, 0.4363], ["O", 0.8956, 0.6055, 0.5064], ["O", 0.6323, 0.5074, 0.2871], ["O", 0.5664, 0.114, 0.7477], ["O", 0.5639, 0.9384, 0.8738], ["Y", 0.6047, 0.0621, 0.6628], ["O", 0.3246, 0.0043, 0.8182], ["O", 0.9172, 0.3922, 0.4569], ["Y", 0.3647, 0.6672, 0.5], ["Y", 0.8379, 0.3811, 0.5392], ["Y", 0.6434, 0.588, 0.3789], ["O", 0.9824, 0.3654, 0.5894], ["Y", 0.3627, 0.2863, 0.4791], ["O", 0.1668, 0.1648, 0.4295], ["O", 0.2613, 0.5673, 0.2609], ["Y", 0.713, 0.654, 0.5074], ["O", 0.9268, 0.4333, 0.7608], ["O", 0.4804, 0.4965, 0.7479], ["Y", 0.2764, 0.3552, 0.7084], ["Y", 0.1035, 0.1826, 0.8358], ["Y", 0.2628, 0.7509, 0.6563], ["O", 0.5499, 0.4828, 0.4565], ["O", 0.1519, 0.3608, 0.3602], ["Y", 0.0464, 0.2891, 0.4388], ["Y", 0.0297, 0.7962, 0.5587], ["Y", 0.4218, 0.1924, 0.769], ["O", 0.8987, 0.8692, 0.5208], ["O", 0.3199, 0.8179, 0.3391], ["O", 0.5695, 0.0245, 0.3779], ["O", 0.7474, 0.331, 0.8456], ["O", 0.0357, 0.5433, 0.3423], ["Y", 0.4332, 0.5116, 0.8314], ["O", 0.6882, 0.2789, 0.6158], ["Y", 0.1066, 0.9029, 0.7879], ["Y", 0.1466, 0.863, 0.3139], ["O", 0.3008, 0.8668, 0.2379], ["Y", 0.7074, 0.9678, 0.5134], ["O", 0.5916, 0.1702, 0.2528], ["O", 0.0079, 0.1776, 0.254], ["O", 0.1877, 0.1269, 0.7617], ["O", 0.8382, 0.1765, 0.6952], ["O", 0.9886, 0.9519, 0.846], ["Y", 0.845, 0.5374, 0.2978], ["Y", 0.558, 0.7162, 0.6185], ["O", 0.1332, 0.2145, 0.6373], ["O", 0.7125, 0.9818, 0.602], ["Y", 0.2009, 0.4214, 0.5928], ["O", 0.5474, 0.3739, 0.825], ["Y", 0.7734, 0.5087, 0.7839], ["O", 0.203, 0.3859, 0.7902], ["O", 0.6816, 0.9474, 0.7825], ["O", 0.3951, 0.2361, 0.6843], ["Y", 0.1763, 0.1715, 0.3306], ["O", 0.3892, 0.9837, 0.6285], ["O", 0.0266, 0.9168, 0.635], ["Y", 0.7459, 0.9741, 0.376], ["Y", 0.4688, 0.5551, 0.2605], ["O", 0.8759, 0.076, 0.4557], ["O", 0.6919, 0.1692, 0.5094], ["Y", 0.0037, 0.6149, 0.423], ["Y", 0.8847, 0.9328, 0.2615], ["O", 0.4861, 0.6336, 0.3413], ["O", 0.3506, 0.3319, 0.2824], ["O", 0.5765, 0.7352, 0.532], ["O", 0.0026, 0.7137, 0.2541], ["O", 0.485, 0.8153, 0.6859], ["O", 0.7057, 0.6122, 0.5984], ["O", 0.9129, 0.7197, 0.7584], ["Y", 0.9106, 0.4055, 0.6687], ["Y", 0.5973, 0.7399, 0.7471], ["Y", 0.869, 0.7031, 0.6712], ["Y", 0.9039, 0.038, 0.6493], ["O", 0.2196, 0.7775, 0.7453], ["Y", 0.7874, 0.1914, 0.7845], ["Y", 0.693, 0.2335, 0.4194], ["O", 0.4207, 0.2564, 0.5641], ["O", 0.7268, 0.7896, 0.4286], ["O", 0.8979, 0.1518, 0.8462], ["Y", 0.1616, 0.5566, 0.7687], ["O", 0.2391, 0.4124, 0.5045], ["O", 0.1242, 0.8549, 0.4143], ["O", 0.6948, 0.9429, 0.2899], ["O", 0.4125, 0.4875, 0.6357], ["O", 0.9439, 0.9863, 0.3499], ["O", 0.0224, 0.6503, 0.6308], ["O", 0.3166, 0.6606, 0.5847], ["O", 0.6964, 0.737, 0.224], ["O", 0.6705, 0.3754, 0.3665], ["O", 0.1063, 0.003, 0.2681], ["Y", 0.2489, 0.0931, 0.6207], ["O", 0.4684, 0.9003, 0.4916], ["O", 0.7485, 0.8149, 0.6802], ["Y", 0.4679, 0.0771, 0.5388], ["O", 0.457, 0.1532, 0.4573], ["H", 0.0782, 0.2044, 0.2263], ["H", 0.6752, 0.2153, 0.231], ["H", 0.7259, 0.679, 0.2053], ["H", 0.2982, 0.9266, 0.21], ["H", 0.5872, 0.3395, 0.8524], ["H", 0.3286, 0.2951, 0.9136], ["H", 0.7936, 0.3296, 0.8783], ["H", 0.5271, 0.9535, 0.9066]]}, "structure_after_r2scan": {"lattice_angstrom": [[10.97, 0.0, 0.0], [-5.485, 9.5, 0.0], [0.0, 0.0, 24.822]], "sites_fractional": [["W", 0.2303, 0.6551, 0.0557], ["S", 0.8956, 0.3229, 0.9919], ["S", 0.8955, 0.3206, 0.119], ["W", 0.3958, 0.9883, 0.0554], ["S", 0.0625, 0.6549, 0.9929], ["S", 0.0636, 0.6559, 0.1189], ["W", 0.2295, 0.1551, 0.0555], ["S", 0.8957, 0.8213, 0.9922], ["S", 0.8968, 0.8228, 0.1187], ["W", 0.3949, 0.4876, 0.0548], ["S", 0.0628, 0.1551, 0.992], ["S", 0.0629, 0.1559, 0.1186], ["W", 0.5622, 0.8213, 0.055], ["S", 0.2287, 0.4887, 0.9917], ["S", 0.2288, 0.4874, 0.1188], ["W", 0.5641, 0.3221, 0.0564], ["S", 0.2293, 0.9887, 0.9918], ["S", 0.2297, 0.9898, 0.1185], ["W", 0.729, 0.655, 0.0558], ["S", 0.3989, 0.3212, 0.9936], ["S", 0.3961, 0.322, 0.1191], ["W", 0.8964, 0.9885, 0.0554], ["S", 0.5626, 0.6545, 0.9916], ["S", 0.5595, 0.6534, 0.1177], ["W", 0.73, 0.1551, 0.055], ["S", 0.3951, 0.8213, 0.9921], ["S", 0.3972, 0.8226, 0.1189], ["W", 0.8954, 0.4878, 0.0562], ["S", 0.5629, 0.1558, 0.9922], ["S", 0.5634, 0.154, 0.1185], ["W", 0.0632, 0.8231, 0.0555], ["S", 0.7297, 0.4885, 0.9927], ["S", 0.7297, 0.4891, 0.1198], ["W", 0.062, 0.3219, 0.0551], ["S", 0.7302, 0.9877, 0.9917], ["S", 0.7291, 0.9879, 0.1185], ["O", 0.1553, 0.5016, 0.6855], ["O", 0.7325, 0.4728, 0.6954], ["Y", 0.4918, 0.2918, 0.2961], ["O", 0.3171, 0.1344, 0.3386], ["Y", 0.2456, 0.6138, 0.3526], ["Y", 0.7558, 0.9192, 0.8562], ["O", 0.8298, 0.1909, 0.3707], ["Y", 0.4317, 0.9013, 0.7936], ["O", 0.8233, 0.6482, 0.3908], ["O", 0.2166, 0.9788, 0.5386], ["Y", 0.5526, 0.3942, 0.632], ["O", 0.2841, 0.3233, 0.8867], ["Y", 0.3361, 0.9273, 0.4223], ["Y", 0.922, 0.3365, 0.3072], ["O", 0.6419, 0.6973, 0.8307], ["Y", 0.4655, 0.9317, 0.2874], ["O", 0.3787, 0.6786, 0.8003], ["O", 0.2177, 0.672, 0.4362], ["Y", 0.1029, 0.6624, 0.2421], ["O", 0.9, 0.4684, 0.2429], ["Y", 0.9668, 0.9486, 0.4359], ["O", 0.8874, 0.5993, 0.5118], ["O", 0.6098, 0.5344, 0.3049], ["O", 0.5561, 0.1146, 0.747], ["O", 0.5598, 0.9493, 0.874], ["Y", 0.5918, 0.0602, 0.6615], ["O", 0.3149, 0.0052, 0.8187], ["O", 0.8946, 0.3929, 0.4512], ["Y", 0.353, 0.6629, 0.5002], ["Y", 0.8223, 0.3714, 0.5368], ["Y", 0.6059, 0.6065, 0.3892], ["O", 0.9698, 0.365, 0.5888], ["Y", 0.3389, 0.2768, 0.4781], ["O", 0.1498, 0.1781, 0.4227], ["O", 0.2932, 0.648, 0.2611], ["Y", 0.7048, 0.6487, 0.5106], ["O", 0.918, 0.4339, 0.7599], ["O", 0.4741, 0.4968, 0.7481], ["Y", 0.2672, 0.3562, 0.708], ["Y", 0.0957, 0.186, 0.8359], ["Y", 0.2524, 0.751, 0.6565], ["O", 0.524, 0.4787, 0.4601], ["O", 0.1158, 0.3796, 0.3544], ["Y", 0.0267, 0.2908, 0.4369], ["Y", 0.0241, 0.798, 0.559], ["Y", 0.412, 0.1923, 0.7685], ["O", 0.8876, 0.8601, 0.5188], ["O", 0.2789, 0.8312, 0.3382], ["O", 0.5417, 0.0095, 0.3743], ["O", 0.7367, 0.3295, 0.8448], ["O", 0.0211, 0.5692, 0.3375], ["Y", 0.4248, 0.5123, 0.8312], ["O", 0.6646, 0.2693, 0.6101], ["Y", 0.096, 0.9033, 0.7888], ["Y", 0.1385, 0.9195, 0.3201], ["O", 0.2674, 0.8979, 0.2365], ["Y", 0.6896, 0.9597, 0.5093], ["O", 0.5432, 0.1464, 0.2488], ["O", 0.9657, 0.1895, 0.2584], ["O", 0.1773, 0.1267, 0.7629], ["O", 0.8249, 0.1768, 0.6931], ["O", 0.9788, 0.9549, 0.847], ["Y", 0.8211, 0.5678, 0.3076], ["Y", 0.5462, 0.7168, 0.6185], ["O", 0.1215, 0.2152, 0.6376], ["O", 0.6967, 0.979, 0.5999], ["Y", 0.1889, 0.4198, 0.5922], ["O", 0.5374, 0.3718, 0.826], ["Y", 0.7625, 0.5059, 0.7815], ["O", 0.1963, 0.3885, 0.7905], ["O", 0.6735, 0.9493, 0.7812], ["O", 0.3837, 0.236, 0.6843], ["Y", 0.1668, 0.2178, 0.3211], ["O", 0.3749, 0.9821, 0.6277], ["O", 0.0144, 0.9173, 0.6332], ["Y", 0.7191, 0.9622, 0.3699], ["Y", 0.4796, 0.6093, 0.2662], ["O", 0.8704, 0.0802, 0.4583], ["O", 0.678, 0.1637, 0.5044], ["Y", 0.987, 0.6207, 0.4276], ["Y", 0.8794, 0.9317, 0.2592], ["O", 0.467, 0.6691, 0.3504], ["O", 0.346, 0.3773, 0.2759], ["O", 0.5625, 0.7273, 0.5324], ["O", 0.9717, 0.7606, 0.266], ["O", 0.4746, 0.8171, 0.687], ["O", 0.6941, 0.6128, 0.5995], ["O", 0.9008, 0.7185, 0.7583], ["Y", 0.9043, 0.4107, 0.6678], ["Y", 0.588, 0.7403, 0.7468], ["Y", 0.8586, 0.705, 0.6707], ["Y", 0.89, 0.0384, 0.6465], ["O", 0.2108, 0.7783, 0.7462], ["Y", 0.7777, 0.1913, 0.782], ["Y", 0.6685, 0.2239, 0.4145], ["O", 0.4046, 0.2568, 0.5634], ["O", 0.6981, 0.8068, 0.4336], ["O", 0.8905, 0.1569, 0.8454], ["Y", 0.1521, 0.5573, 0.7689], ["O", 0.2198, 0.4108, 0.5033], ["O", 0.1085, 0.8647, 0.4141], ["O", 0.6572, 0.9107, 0.2846], ["O", 0.4001, 0.4871, 0.6361], ["O", 0.9253, 0.9622, 0.3459], ["O", 0.0153, 0.654, 0.6327], ["O", 0.3049, 0.6586, 0.5849], ["O", 0.6994, 0.7304, 0.2196], ["O", 0.6835, 0.3489, 0.3448], ["O", 0.1066, 0.0522, 0.2591], ["Y", 0.2378, 0.0945, 0.62], ["O", 0.4517, 0.8964, 0.4938], ["O", 0.739, 0.8183, 0.6795], ["Y", 0.4622, 0.0831, 0.5396], ["O", 0.4428, 0.1514, 0.4558], ["H", 0.0358, 0.2131, 0.2305], ["H", 0.6309, 0.19, 0.2294], ["H", 0.7345, 0.6713, 0.2059], ["H", 0.2604, 0.9711, 0.2178], ["H", 0.5828, 0.338, 0.8514], ["H", 0.3329, 0.282, 0.904], ["H", 0.7932, 0.3252, 0.8736], ["H", 0.5351, 0.9909, 0.903]]}, "definitions": "The barrier for holes is the channel's valence edge less the insulator's, and that for electrons is the insulator's conduction edge less the channel's. By our own rule, the glass's valence edge passes over one filled level for every 20 anions, which in oxides usually puts it 0.2 to 0.7 eV under the highest, and with nitrogen can put it further. Its conduction edge passes over up to as many empty levels that are spread over fewer than ten atoms.", "notes_on_the_results": {"caveats": ["Half or more of this design's stacks partly crystallised, so its mean barriers aren't those of a wholly amorphous insulator."], "why_null": "The main method's barriers for holes are left null, as their mean misses the measurements on this pair by over 1 eV. So are any other method's that miss by as much, and any estimate that is made from them. Those for electrons share the same line-up and weren't compared, so they're doubtful too."}, "run_times": ["r²SCAN and HSE06 on the channel in our DFT code, 2 runs (3 to 12 atoms): 22 to 28 s each on 16 vCPUs (AMD EPYC, Intel Xeon).", "melt, quench and vibrations of the glass with PET-MAD, 6 runs (100 atoms): 794 to 1,457 s each on 4 vCPUs (AMD EPYC, Intel Xeon).", "r²SCAN relaxation of the glass in our DFT code, 6 runs (100 atoms): 71 to 793 s each on 16 vCPUs (AMD EPYC, Intel Xeon).", "levels of the glass in our DFT code, once with HSE06 and twice with dielectric-dependent PBE0, 6 runs (100 atoms): 268 to 374 s each on 16 vCPUs (AMD EPYC, Intel Xeon).", "melt and quench of the film with PET-MAD, 16 runs (122 atoms): 1,244 to 1,571 s each on 4 vCPUs (AMD EPYC).", "relaxation of the sheet on the film with PET-MAD and D3, 16 runs (158 atoms): 348 to 735 s each on 4 vCPUs (AMD EPYC).", "r²SCAN+rVV10 relaxation of the stack in our DFT code, 16 runs (158 atoms): 58 to 243 s each on 16 vCPUs (AMD EPYC, Intel Xeon)."]}